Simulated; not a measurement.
{"formula": "Ba3NpTi2O9", "space_group": "P-3m1", "property": "magnetic ground state among collinear orders", "method": {"name": "r²SCAN+U (U = 1 eV on Np and 1.4 eV on Ti)", "program": "dft", "known_error": "Our tests don't give its error for the magnetic order of a compound of Np or Pu, and it can choose the wrong order, or give one to a crystal that really has none."}, "notes": ["The moments are spins alone, and a site's is that within a sphere whose radius is about 0.4 of its atom's shortest bond.", "The values with spin–orbit coupling rest on a further run, with no atom moved and the spins started along c. All the others leave it out. A small change in an actinide's spin doesn't show that the coupling matters little.", "The moments on neptunium are the spins alone, without the orbital moment, which opposes the spin and is usually as large or larger. The real moments on neptunium, and their order, may be quite different, or they may vanish.", "With spin–orbit coupling a gap in r²SCAN+U is usually too narrow, so it needn't be nearer the real one than the gap without.", "The nearest spins form triangles, whose three spins can't all be opposed. So a non-collinear order, which this search leaves out, may be lower."], "caution": "Some of these results are doubtful; see the notes after them.", "values": {"magnetic_order": "antiferromagnetic", "kind_of_order_is_decided_in_this_method": true, "net_moment_μB_per_formula_unit": 0.0, "site_moments_μB": {"Np": [2.55, -2.55]}, "with_spin_orbit": {"sizes_of_spin_moments_μB": {"Np": 2.41}}, "without_it_on_the_same_k_points": {"sizes_of_spin_moments_μB": {"Np": 2.55}}, "list_of_orders": [{"order": "the ground state's order (spins opposed in 2/3 of the Np–Np pairs at 5.83 Å and all at 7.22 Å)", "energy_meV_per_magnetic_atom": -0.9}, {"order": "spins opposed in 2/3 of the Np–Np pairs at 5.83 Å and none at 7.22 Å", "energy_meV_per_magnetic_atom": -0.5}, {"order": "spins opposed in none of the Np–Np pairs at 5.83 Å and all at 7.22 Å", "energy_meV_per_magnetic_atom": 0.0}, {"order": "parallel spins", "energy_meV_per_magnetic_atom": 0}]}, "structure": {"cell": {"a": 5.833, "c": 7.216}, "sites": [["Ba", "1a", 0, 0, 0], ["Ba", "2d", "1/3", "2/3", 0.317], ["Np", "1b", 0, 0, 0.5], ["Ti", "2d", "1/3", "2/3", 0.8412], ["O", "3e", 0.5, 0, 0], ["O", "6i", 0.1762, 0.8238, 0.6831]], "relaxed_in": "r²SCAN+U (U = 1 eV on Np and 1.4 eV on Ti)", "starting_structure": "a calculated one from the Alexandria database"}, "ground_state": {"method": "r²SCAN+U", "program": "dft", "energy_above_hull_meV_per_atom": 18}, "notes_on_the_results": {"notes": ["By their coarse meshes of k-points, the list's energies can be several meV off.", "The lowest orders that were compared lie within 1 meV per magnetic atom of each other, so in this method the crystal would order only below about 10 K, if at all, unless other pairs of spins couple more strongly.", "Spins are opposed in 2/3 of the Np–Np pairs at 5.83 Å and in all at 7.22 Å. The spins form alternating (011) layers, 4.1 Å apart.", "This is the lowest state found from five collinear starts. The list's distances and energies, per Np, are from rougher runs with fewer k-points, on the structure relaxed from parallel spins. With the full k-points, and relaxed only where that promised a gain, this state lies 0.8 meV per Np below parallel spins. Relaxing this order promised next to no gain, so its structure is the one to which the parallel start relaxed. The list leaves out the state without moments, which lies at +2132.", "The electrons with a U may settle in several states, and this is the lowest that a search found in this cell. A run that starts from free atoms' orbitals, with high parallel spins, ends instead in a metal. That lies 39 meV per atom above the lowest state that a search of the orbitals finds, with both on a starting guess that a learned potential had relaxed and DFT hadn't."]}}